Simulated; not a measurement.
{"material": "amorphous Sb₃₀Ge₉Se₆₁", "nominal_atomic_percent": {"Ge": 9.0, "Sb": 30.0, "Se": 61.0}, "how_its_cells_were_made": "A learned potential (a NEP) cooled 6 melts of about 100 atoms (starting temperature 1200 K) at 0.7 K/ps, under 0.3 GPa, and another, PET-MAD, annealed them. VASP, in r²SCAN+rVV10 without spin, then relaxed each glass's atoms and volume at 0 K. The melts were cooled under a load, which was chosen to bring six trial glasses near their measured densities. So fast a quench leaves more disorder than a real glass has, and the composition may really crystallise or unmix.", "cell": "Number 3 of 6. One cell's values scatter about the glass's.", "atoms_in_the_cell": {"Ge": 9, "Sb": 30, "Se": 61}, "structure": {"method": "A learned potential's quench, last relaxed in r²SCAN+rVV10 by our DFT code.", "cubic_cell_side_angstrom": 14.417, "positions_angstrom": {"Ge": [[2.19, 3.51, 13.68], [3.05, 11.89, 2.76], [5.24, 1.38, 7.19], [10.07, 8.24, 0.48], [5.24, 12.68, 4.97], [1.79, 11.09, 6.32], [9.89, 12.01, 13.82], [2.85, 4.09, 6.2], [13.1, 6.24, 9.81]], "Sb": [[14.09, 9.5, 8.98], [11.91, 11.54, 6.2], [1.37, 6.7, 11.91], [14.03, 2.97, 1.46], [13.76, 5.98, 6.31], [8.62, 9.05, 11.21], [11.6, 2.67, 11.71], [12.55, 11.03, 12.08], [4.86, 8.57, 8.64], [8.19, 12.69, 7.0], [11.62, 2.74, 5.28], [6.94, 7.89, 2.63], [3.19, 4.08, 2.83], [5.8, 11.83, 11.69], [3.74, 0.42, 11.38], [8.89, 2.44, 8.2], [14.15, 9.82, 3.06], [5.41, 6.89, 12.49], [0.5, 13.25, 9.04], [8.86, 4.94, 12.61], [7.68, 3.43, 4.41], [10.92, 14.07, 3.16], [5.9, 3.76, 0.63], [2.54, 9.01, 0.12], [9.08, 1.18, 14.23], [6.15, 5.01, 7.59], [10.67, 6.51, 3.74], [8.52, 8.18, 6.63], [0.76, 2.71, 9.1], [14.28, 13.24, 0.1]], "Se": [[2.39, 5.81, 4.64], [13.0, 0.84, 4.17], [13.29, 0.95, 8.83], [3.77, 10.68, 4.77], [1.01, 6.83, 9.32], [10.71, 8.05, 12.66], [9.15, 4.54, 6.74], [8.91, 11.6, 11.46], [0.36, 9.77, 11.45], [11.76, 8.11, 9.43], [0.75, 12.28, 3.06], [4.28, 13.88, 3.15], [10.03, 4.35, 10.36], [0.54, 13.12, 6.34], [11.97, 0.04, 0.75], [12.61, 11.77, 9.17], [10.85, 3.94, 13.93], [3.59, 4.9, 8.28], [6.12, 8.92, 6.22], [1.45, 2.14, 3.07], [3.13, 12.38, 11.65], [7.6, 1.05, 6.21], [6.61, 3.09, 9.29], [13.61, 10.76, 0.17], [6.18, 14.23, 10.69], [6.34, 10.57, 9.4], [13.44, 13.47, 12.07], [9.69, 10.4, 7.5], [4.75, 13.33, 7.14], [9.1, 10.28, 1.1], [7.21, 2.79, 12.92], [2.44, 10.72, 8.5], [6.84, 1.98, 2.17], [3.9, 2.14, 0.2], [4.41, 2.74, 5.0], [0.35, 2.02, 13.48], [11.87, 7.72, 5.73], [13.04, 4.68, 4.18], [2.73, 0.89, 8.97], [1.21, 5.08, 0.81], [8.57, 6.46, 1.18], [3.67, 8.41, 11.36], [7.93, 13.34, 0.19], [6.28, 5.77, 3.86], [0.43, 9.31, 5.6], [4.03, 11.08, 0.8], [6.9, 8.91, 13.15], [12.0, 7.47, 1.7], [6.77, 6.79, 9.36], [11.63, 11.59, 3.55], [1.89, 8.42, 2.54], [10.0, 2.9, 3.26], [12.58, 4.54, 8.22], [13.34, 5.45, 11.98], [2.96, 4.51, 11.72], [0.91, 2.78, 6.5], [9.08, 8.75, 4.1], [4.3, 7.08, 0.48], [7.49, 12.15, 4.53], [10.55, 13.76, 6.5], [9.87, 0.72, 11.78]]}}, "density": {"method": "The volume that VASP's r²SCAN+rVV10 gave after the learned potential's quench.", "known_error": "It was about 4% under the measured density in 32 chalcogenide glasses and films.", "g_per_cm3": 5.06}, "thermal_conductivity": {"method": "Calculated by the harmonic theory of Allen and Feldman, in r²SCAN+rVV10 without spin, by our plane-wave PAW DFT code. That relaxed the cell's atoms again at its volume, to 0.003 eV/Å, and found its force constants by perturbation theory, at 300 eV and Γ. They were interpolated to 4×4×4 wavevectors, with the long-ranged forces of the Born charges. A mode's diffusivity sums its couplings to the others by the heat flux, and we gave that sum's delta function a Gaussian's standard deviation of 0.35 meV, which is four spacings of the lower half of the modes. The modes have Bose–Einstein statistics, and the structure is frozen at every temperature. Anharmonicity, the long free paths of sound waves, any electrons' heat and a film's interfaces are left out.", "known_error": "It usually reads low, and it failed its check on changes. For about 35 chalcogenide glasses and films at room temperature, it gave a median of about 0.75 of the measured value, and 0.6 to 1.15 for eight in ten. Most bulk selenides read about 0.7, as did Ge₂Sb₂Te₅, the best-measured film, while one laboratory's films and two Te-rich glasses mostly read high. It followed the changes among bulk Ge–Ga–Se glasses, but among like tellurides it did worse than assuming none. Other temperatures are unchecked, and many such glasses soften or crystallise below 600 K.", "at_300_k_w_per_m_k": 0.172, "along_x_y_and_z_at_300_k_w_per_m_k": [0.163, 0.159, 0.194], "by_temperature_w_per_m_k": {"100 K": 0.153, "150 K": 0.164, "200 K": 0.169, "250 K": 0.171, "300 K": 0.172, "400 K": 0.173, "500 K": 0.174, "600 K": 0.174}}, "dielectric_response": {"method": "Perturbation theory in r²SCAN+rVV10 by our DFT code, on one shifted k-point, with the ions' part from the harmonic modes at Γ. One soft mode can dominate that part in a cell.", "known_error": "These weren't checked against measurements, and defect levels in a quenched cell's gap can inflate them. In 99 chalcogenide cells the electronic constant was a median 6% above that of a method in VASP, and the static one 9%. In this cell, the program warned that the k-points may be too few for this response.", "electronic_dielectric_constant": 9.85, "static_dielectric_constant": 24.5, "mean_born_charges_e": {"Ge": 2.55, "Sb": 3.32, "Se": -2.01}}, "run_times": ["r²SCAN+rVV10 relaxation, perturbation theory with a field and Allen–Feldman sums in our DFT code (100 atoms): 1,205 s on 16 vCPUs (AMD EPYC)."]}